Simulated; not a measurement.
{"formula": "HfTiRh2", "space_group": "Cmcm", "property": "orbital make-up of the electronic states", "method": {"name": "r²SCAN, with Löwdin's projections of the states", "program": "our DFT code", "known_error": "In our tests on 61 crystals, our DFT code and VASP agreed within 0.05 eV on a centre and 1 point on a share nine times in ten, but another choice of orbitals often changes a share by 10 to 60% of itself, and typically moves a centre by 0.1 eV, or by 0.3 for an early metal's d and 0.7 for a metal's p."}, "notes": ["Our DFT code projects the states on free atoms' orbitals, made orthogonal by Löwdin's method, and our own script averages over energy, so counts and shares are approximate.", "A shell's centre is the mean energy of the middle 80% of its filled states, over all its element's atoms, and its marks are the means around their 10% and 90% points. Its count includes its share of the bonds, so a formally empty shell has one too.", "Energies are from the Fermi level, and states are counted down to −12 eV, or −17 for Hf 5d and Ti 3d. A shell may have gaps between its marks, so its centre is a mean and needn't be a level. Weight in a distant band can pull a mark far out, and the centre too.", "Densities of states are of both spins, and are converged to about 5%, except beside narrow peaks and in dips. Those at the Fermi level are averaged over about 0.1 eV, so beside a steep edge they take in its tail.", "The rest of the states lies in shells that aren't named, such as most elements' outer s, or in no orbital, as between the atoms. Most metals' empty p shells aren't projected on, so their neighbours' counts and shares take in part of that weight.", "These states are calculated without spin–orbit coupling, which would split Hf 5d."], "values": {"filled_shells": {"Hf 5d": {"electrons_per_atom": 2.9, "centre_eV": -3.05, "lower_mark_eV": -4.9, "upper_mark_eV": -0.5}, "Ti 3d": {"electrons_per_atom": 2.7, "centre_eV": -2.39, "lower_mark_eV": -4.6, "upper_mark_eV": -0.2}, "Rh 4d": {"electrons_per_atom": 8.3, "centre_eV": -3.27, "lower_mark_eV": -4.7, "upper_mark_eV": -1.6}}, "states_at_the_fermi_level_per_eV_per_atom": 0.76, "mean_states_per_eV_per_atom_in_ranges_from_the_fermi_level": {"−1.5 to 0 eV": 0.56, "−0.3 to 0 eV": 0.79, "0 to 0.3 eV": 0.79, "0 to 1.5 eV": 1.2}, "shares_at_the_fermi_level_percent": {"Ti 3d": 39, "Rh 4d": 27, "Hf 5d": 21, "the rest": 13}, "states_at_the_fermi_level_per_eV_per_atom_of_its_element": {"Hf 5d": 0.64, "Ti 3d": 1.19, "Rh 4d": 0.41}}, "structure": {"cell": {"a": 5.98, "b": 9.607, "c": 4.478}, "sites": [["Hf", "4c", 0, 0.1407, 0.25], ["Ti", "4c", 0, 0.6277, 0.25], ["Rh", "8g", 0.2439, 0.3969, 0.25]], "relaxed_in": "r²SCAN", "starting_structure": "a calculated one from the Alexandria database"}, "ground_state": {"method": "r²SCAN", "program": "our DFT code", "energy_above_hull_meV_per_atom": 67, "magnetic_order": "none"}, "notes_on_the_results": {"notes": ["Within 1.5 eV of the Fermi level the density of states, per eV and atom and averaged over about 0.1 eV, is highest (1.58) at +1.05 eV. Within 1.5 eV of the Fermi level it is lowest (0.37) at −0.95 eV."]}, "run_times": {"this_property": ["Our DFT code, r²SCAN single point with density of states (8 atoms, 392 k-points, 2,535-point k-mesh for the density of states): 36 s on 16 vCPUs (Intel Xeon)."]}}